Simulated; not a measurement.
{"formula": "CaMoO4", "space_group": "I4_1/amd", "property": "large polarons", "method": {"name": "r²SCAN, by Fröhlich's model and Feynman's solution of it, from the band masses, the Born charges and the vibrations at Γ", "program": "dft", "known_error": "In our tests on six simple semiconductors and halides, the electrons' coupling lay within 20% of the value that follows from measurements in five (listed by Devreese, arXiv:cond-mat/0004497) and was half of it in CuCl (whose measured phonon we took from memory), and holes, edges of d or f bands and compounds of Pb, Bi or Po weren't tested."}, "notes": ["Masses are in electron masses, at the polar phonons' energy from each band edge, and α is the Fröhlich coupling. The model leaves out short-range forces, which can trap a carrier whatever its α.", "The remaining notes are on the crystal's structure and ground state.", "In a wide-gap oxide of Ti, V, Nb, Ta, Mo or W, the gap in r²SCAN is typically 0 to 15% below the measured edge of absorption, by our tests."], "caution": "Some of these results are doubtful; see the notes after them.", "values": {"electron_frohlich_coupling": 3.35, "electron_polaron_binding_meV": 195, "electron_polaron_mass_m_e": 2.6, "hole_frohlich_coupling": 8.62, "hole_polaron_binding_meV": null, "hole_polaron_mass_m_e": null, "mean_longitudinal_polar_phonon_meV": 55}, "structure": {"origin_choice": 2, "cell": {"a": 7.358, "c": 6.599}, "sites": [["Ca", "4a", 0, 0.75, 0.125], ["Mo", "4b", 0, 0.25, 0.375], ["O", "16h", 0, 0.0615, 0.2095]], "relaxed_in": "r²SCAN", "starting_structure": "a guess, made by putting other elements into another crystal's structure, and relaxing or resizing it with learned potentials"}, "ground_state": {"method": "r²SCAN", "program": "dft", "energy_above_hull_meV_per_atom": 43, "magnetic_order": "none"}, "notes_on_the_results": {"notes": ["ε∞ is 3.22 and ε₀ is 8.24, and 1/ε∞ − 1/ε₀, as a mean over directions, is 0.186. The longitudinal polar modes that screen most lie between 33 and 117 meV. One mean stands for them only roughly.", "Electrons, at Γ: the conductivity mass is 1.2, and α uses ⟨√m⟩² = 1.2. Summed over the polar modes, α is 3.35, and with a mean phonon of 56 meV the length √(ħ/2mω) is 7.5 Å. The polaron is bound by 195 meV, and its mass is 2.6.", "Holes, at Γ: the conductivity mass is 7.0, and α uses ⟨√m⟩² = 8.0. Summed over the polar modes, α is 8.62, and with a mean phonon of 55 meV the length √(ħ/2mω) is 2.9 Å. The polaron is bound by 597 meV, and its mass is 420. The polaron's binding and mass count as no value, since so strongly coupled a carrier may well trap itself and hop, which a large polaron's model doesn't describe.", "The remaining notes are on the crystal's structure and ground state.", "The crystal lies 43 meV per atom above another structure of this formula, a measured one (COD 1570754) in space group I4_1/a."]}, "run_times": {"this_property": ["r²SCAN DFPT Γ-point phonons, permittivity and Born charges with their ground state (12 atoms, 45 k-points, further k-points of its own for the field's response): 22 s on 16 vCPUs (AMD EPYC).", "r²SCAN single point with band energies (12 atoms, 45 k-points, bands at 49 k-points): 19 s on 4 vCPUs (Intel Xeon).", "Together these used 7.1 vCPU-minutes."]}}